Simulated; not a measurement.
{"formula": "Mn2Ni3Zn", "space_group": "P4/mmm", "property": "optical response and colour of a metal", "method": {"name": "r²SCAN", "program": "dft", "known_error": "In our tests on 21 metals, its reflectance near 633 nm missed the measured one by 4 percentage points in the median, but by 19 to 28 in copper, TiN and AuAl₂, and in an earlier test by 38 in VN."}, "notes": ["The spectrum is that of independent particles, without local fields or spin–orbit coupling. The free electrons' damping isn't calculated, but taken as 0.1 eV. The transitions between bands are smeared by 0.1 eV, and their lifetimes, which would smooth peaks and dips, are left out.", "A reflectance is a flat surface's at normal incidence, and the colour is that of its mirror reflection in daylight. They and ε are means over polarisations. The film is free-standing and has that mean ε, and the sunlight is AM1.5G. The sphere is far smaller than the wavelength, and a value for a range is a mean over photon energy.", "These are the figures of the magnetic order that is given, and can change much with that order. The plasma energy and colour can be far off if the moments are false.", "The lowest plasmon is taken as the first energy at which ε₁ rises through zero with an ε₂ under 2, or under 5 if that zero is sharp. The strongest peak of energy loss can lie far higher. Over 8 eV ε₁ often grazes zero, so the plasmon can be many eV wide, and another zero could have counted. Its energy hasn't been tested against measurement.", "The remaining notes are on the crystal's structure and ground state.", "r²SCAN can give a metal moments that are too large, or that the real one lacks, and can choose the wrong order.", "r²SCAN's large moments on Mn made several metals' volumes over 5% too large in our tests."], "structure": {"cell": {"a": 2.915, "c": 8.559}, "sites": [["Mn", "2g", 0, 0, 0.1708], ["Ni", "1c", 0.5, 0.5, 0], ["Ni", "2h", 0.5, 0.5, 0.3364], ["Zn", "1b", 0, 0, 0.5]], "relaxed_in": "r²SCAN", "starting_structure": "a calculated one from the Alexandria database"}, "values": {"unscreened_plasma_energy_of_free_electrons_eV": 5.94, "polarisation_of_plasmon_and_onset": "none, as they are those of the mean ε", "lowest_plasmon_eV": 14.3, "interband_onset_eV": null, "reflectance_percent": {"450 nm": 42, "550 nm": 49, "633 nm": 51, "650 nm": 52}, "permittivity_at_633_nm": {"ε1": -2.3, "ε2": 14}, "interband_ε2": {"0.5 eV": 29, "0.75 eV": 20, "1 eV": 15, "1.25 eV": 14, "1.5 eV": 17, "2 eV": 14, "3 eV": 12, "5 eV": 7.3}, "plasmonic_quality_−ε1/ε2_at_633_nm": 0.17, "colour_CIELAB": {"L*": 75, "a*": 1, "b*": 7, "C*": 7}, "sunlight_absorbed_by_an_opaque_piece_percent": 40, "daylight_through_a_10_nm_film_percent": 33, "width_of_hyperbolic_range_eV": 0.0, "absorption_of_a_small_sphere_in_water_um2_per_um3": {"400 to 700 nm": 19, "700 to 1350 nm": 7.2}, "mean_interband_ε2_from_800_to_2500_nm": 18}, "ground_state": {"method": "r²SCAN", "program": "dft", "energy_above_hull_meV_per_atom": 10, "magnetic_order": "ferromagnetic"}, "notes_on_the_results": {"notes": ["The mean ε₁ first rises through zero at 2.52 eV, but with an ε₂ of 11 that is too damped to count as a plasmon. The lowest zero that is sharp, or has little loss, is the plasmon at 14.30 eV.", "Up to 8 eV, the mean ε₂ of the transitions between bands has a local peak of 14 at 4.1 eV. It is already over 1 at 0.3 eV, the lowest energy that is looked at, so no onset is given. A clear window, in which it stays under 1 just above the plasmon, is looked for only where the plasmon lies under 5 eV.", "At 633 nm, depending on the polarisation, it reflects 53% across c and 48% along c, a contrast of 5 points.", "The absorption of a small sphere of it in water has no strong, clear peak between 0.5 and 5 eV, but rises to 74 μm² per μm³ by 5 eV. The sphere's plasmon needs ε₁ near −3.5 and a small ε₂.", "From 7.41 eV to 8 eV, the highest that is looked at, ε₁ is negative for one polarisation and positive for another, and that is the widest of several such stretches. But to count as hyperbolic it has to be larger in size than ε₂ in both, and no such range is 0.05 eV wide. Within that stretch it comes nearest at 7.65 eV, where ε is −0.51 + 4.0i across c and 0.50 + 3.8i along c."]}, "run_times": {"this_property": ["r²SCAN single point with independent-particle optics (6 atoms, 1,152 k-points, 105 bands, k·p interpolation between the k-points, spin-polarised): 4.5 min on 4 vCPUs (Intel Xeon)."]}}